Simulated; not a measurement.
{"formula": "AgAuIn2O4", "space_group": "P-6m2", "property": "Seebeck coefficient against doping and temperature", "of": {"carriers": "electrons"}, "method": {"name": "Boltzmann equation at a constant relaxation time, on HSE06's bands with spin–orbit coupling, as our own script fitted them to its levels and r²SCAN's", "program": "The DFT code and BoltzTraP2 26.3.1", "known_error": "In our tests on five undoped semimetals at 300 K, it had the wrong sign in two, and missed the measured coefficients by 8 to 79 μV/K, while it gave another, Fe₂VAl, a false gap of about 1 eV. In later tests with the DFT code on ScAs and WSi₂, whose bands overlap by over 1 eV, it had the right signs, and missed their small coefficients by up to 7 μV/K. Our only test on a doped crystal whose bands overlap by over 0.1 eV in r²SCAN was Cu₃SbSe₄, which is really a semiconductor, and there it missed measured coefficients by up to 370 μV/K."}, "notes": ["BoltzTraP2 interpolated the bands from 251 k-points that symmetry leaves distinct, and misses further points near the edges by about 1 meV.", "Each mass is that of one parabolic band with as many electrons and the same conductivity or Seebeck coefficient. Those are of the electrons alone, and count the undoped crystal's own among them.", "The values without an axis are for grains of all orientations side by side.", "While one sign of carrier conducts, the coefficient depends on how the relaxation time changes with energy, and not on its length. The second set of values has scattering in proportion to the density of states, which in doped crystals missed measurements by more, nearly always falling short, and sometimes had the wrong sign.", "The highest power factor is sought among the dopings of 10¹⁷ to 10²¹ per cm³ that give the coefficient the carriers' own sign, and leave the Fermi level within 0.5 eV of the gap.", "Doping only moves the Fermi level in the static crystal's bands, which is crude at 10²¹ per cm³. Phonon drag and polarons are left out, and whether the crystal can be so doped or so heated isn't calculated.", "The remaining notes are on the crystal's structure and ground state.", "r²SCAN puts Cu's and Ag's filled d levels too high, so such a compound's gap is typically 0.8 to 1.5 eV too narrow, and can close."], "caution": "Some of these results are doubtful; see the notes after them.", "structure": {"cell": {"a": 3.301, "c": 12.506}, "sites": [["Ag", "1a", 0, 0, 0], ["Au", "1d", "1/3", "2/3", 0.5], ["In", "2i", "2/3", "1/3", 0.2519], ["O", "2g", 0, 0, 0.1667], ["O", "2h", "1/3", "2/3", 0.336]], "relaxed_in": "r²SCAN", "starting_structure": "a calculated one from the Open Quantum Materials Database"}, "values": {"net_doping_per_cm3": [1e+18, 1e+19, 1e+20, 1e+21], "seebeck_coefficient_microvolt_per_K": {"300 K": [-370, -183, -54, null], "600 K": [-379, -265, -101, null], "900 K": [-120, -247, -136, null]}, "seebeck_coefficient_with_scattering_by_density_of_states_microvolt_per_K": {"300 K": [-321, -142, -33, null], "600 K": [-397, -219, -66, null], "900 K": [-309, -252, -95, null]}, "seebeck_coefficient_by_axis_microvolt_per_K": {"a": {"300 K": [-370, -183, -55, null], "600 K": [-343, -266, -103, null], "900 K": [-28, -221, -141, null]}, "c": {"300 K": [-370, -182, -54, null], "600 K": [-447, -264, -97, null], "900 K": [-368, -298, -127, null]}}, "conductivity_over_relaxation_time_1e18_per_ohm_m_s": {"300 K": [0.072, 0.72, 6.7, null], "600 K": [0.084, 0.7, 6.6, null], "900 K": [0.45, 0.82, 6.3, null]}, "conductivity_over_relaxation_time_by_axis_1e18_per_ohm_m_s": {"a": {"300 K": [0.069, 0.68, 6.4, null], "600 K": [0.082, 0.66, 6.3, null], "900 K": [0.49, 0.82, 6.2, null]}, "c": {"300 K": [0.079, 0.79, 7.2, null], "600 K": [0.087, 0.76, 7.0, null], "900 K": [0.36, 0.83, 6.6, null]}}, "undoped_seebeck_coefficient_microvolt_per_K": {"600 K": -122, "900 K": -84}, "undoped_seebeck_coefficient_with_scattering_by_density_of_states_microvolt_per_K": {"600 K": -471, "900 K": -315}, "undoped_seebeck_coefficient_by_axis_microvolt_per_K": {"a": {"600 K": 18, "900 K": 15}, "c": {"600 K": -534, "900 K": -377}}, "undoped_conductivity_over_relaxation_time_1e18_per_ohm_m_s": {"600 K": 0.04, "900 K": 0.43}, "undoped_conductivity_over_relaxation_time_by_axis_1e18_per_ohm_m_s": {"a": {"600 K": 0.045, "900 K": 0.48}, "c": {"600 K": 0.031, "900 K": 0.32}}, "undoped_carriers_of_each_sign_per_cm3": {"600 K": 4e+17, "900 K": 4.5e+18}, "fermi_level_above_the_conduction_band_bottom_eV": {"300 K": [-0.04, 0.03, 0.19, null], "600 K": [-0.14, -0.02, 0.18, null], "900 K": [-0.14, -0.07, 0.16, null]}, "conductivity_mass_in_electron_masses": {"300 K": [0.39, 0.39, 0.42, null], "600 K": [0.4, 0.41, 0.43, null], "900 K": [0.42, 0.42, 0.44, null]}, "seebeck_mass_in_electron_masses": {"300 K": [0.38, 0.38, 0.4, null], "600 K": [0.39, 0.39, 0.39, null], "900 K": [0.39, 0.39, 0.39, null]}, "highest_power_factor_over_relaxation_time_1e10_W_per_m_K2_s": {"300 K": 2.6, "600 K": 7.0, "900 K": 12}, "doping_at_that_power_factor_per_cm3": {"300 K": 2e+19, "600 K": 6e+19, "900 K": 9e+19}, "seebeck_coefficient_at_that_power_factor_microvolt_per_K": {"300 K": -134, "600 K": -134, "900 K": -144}, "gap_of_these_bands_eV": 0.59}, "ground_state": {"method": "r²SCAN", "program": "dft", "energy_above_hull_meV_per_atom": 19, "magnetic_order": "none"}, "notes_on_the_results": {"notes": ["The bands are r²SCAN's, corrected by a fit to HSE06's own levels at 41 k-points. Near the edges the fit misses a point that is left out of it by about 2 meV, on average.", "The bands have a gap of 0.59 eV, against an overlap of 0.10 eV in r²SCAN with spin–orbit coupling. HSE06 was made self-consistent on a thin k-mesh, which can widen a narrow gap by about 0.05 eV.", "Within 0.3 eV of their bottom, the conduction bands have minima at Γ (one valley).", "If the real crystal has a gap, even HSE06 may leave it too narrow or closed, since the structure was relaxed without one, which can move the bonds that set it.", "The undoped crystal's own electrons and holes change the coefficient by 10 μV/K or more up to 10¹⁸ per cm³ at 600 K and up to 10¹⁹ at 900 K, and the second set's often at heavier doping and lower temperature too. Those values hang on the gap, and on giving electrons and holes the same relaxation time.", "The undoped values hang on the gap, and the coefficient above all on the assumption that electrons and holes have the same relaxation time. At 300 K the gap is too wide for the sums to give them.", "A null Seebeck coefficient at one doping is where the Fermi level would lie over 0.5 eV beyond the gap, which wasn't calculated.", "The remaining notes are on the crystal's structure and ground state.", "Spin–orbit coupling takes the ground state's density of states at the Fermi level from 0.02 to 0.11 per eV per atom."]}, "run_times": {"this_property": ["r²SCAN+SOC single point with band energies, 5 runs (8 atoms, 588 k-points): from 15 s (bands at 10 k-points) to 46 s (bands at 119 k-points) on 16 vCPUs (Intel Xeon), summing to 2.7 min.", "Gaussian-process model of a hybrid's correction to the bands, 3 runs: 1 to 2 s each on 4 vCPUs (AMD EPYC), summing to 5 s.", "HSE06+SOC single point with band energies, 2 runs (8 atoms, 50 k-points, light settings): 2.5 min (bands at 18 k-points) and 2.6 min (bands at 13 k-points) on 16 vCPUs (Intel Xeon).", "BoltzTraP2, band interpolation and Boltzmann transport (8 atoms, 6 bands, 251 irreducible k-points): 6 s on 4 vCPUs (AMD EPYC).", "BoltzTraP2, band interpolation and search for valleys (8 atoms, 6 bands, 251 irreducible k-points): 4 s on 4 vCPUs (AMD EPYC).", "Together these used 2.1 vCPU-hours."]}}